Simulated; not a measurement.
{"formula": "AlSiS3", "space_group": "P-31m", "property": "lattice thermal conductivity", "of": {"temperature_K": 600}, "method": {"name": "the phonons' Boltzmann equation with three-phonon, four-phonon and isotope scattering, and wave-like tunnelling between branches, on forces from r²SCAN+rVV10", "program": "The DFT code, phono3py 4.13 and FourPhonon 1.3, with our own scripts for the force constants", "known_error": "In our test of r²SCAN+rVV10 near 300 K on 14 crystals of layers or chains, and none of molecules, it was typically a factor of 1.4 from the measured value, and mostly too high."}, "notes": ["The crystal is taken as perfectly ordered, and any mixing of its elements on one kind of site, as in a solid solution, would usually lower the conductivity, and greatly if their masses differ widely.", "The conductivity is a mean over directions, for the perfect lattice as it is at 0 K, whether or not that survives to this temperature.", "The force constants were fitted to the forces in 96 randomly displaced supercells, with Born charges found by perturbation theory with r²SCAN.", "The strongest bonds set the cubic forces' share, which says little of a loosely held atom.", "The carriers' medians are weighted by the heat that each mode carries, and that of the free path needn't be the product of the other two. These medians follow whichever modes still carry the heat, so more scattering can raise them.", "Branches are counted from the lowest at each wavevector.", "The phonons' mesh has 1,089 wavevectors, and a listed mode's share of the heat is that of all its equivalent wavevectors together. The modes nearest Γ also stand for the longer waves that the mesh misses, so their shares, and those of the lowest frequencies, depend on the mesh.", "Tunnelling between branches is in the conductivity, and is left out of the shares of the heat and of the medians.", "Wavevectors q are in the reciprocal axes of the conventional cell.", "The remaining notes are on the crystal's structure and ground state.", "The gap in r²SCAN+rVV10 is typically 20 to 30% too narrow, by our tests."], "caution": "Some of these results are doubtful; see the notes after them.", "structure": {"cell": {"a": 5.94, "c": 6.411}, "sites": [["Al", "2c", "1/3", "2/3", 0], ["Si", "2e", 0, 0, 0.1718], ["S", "6k", 0.3525, 0, 0.2398]], "relaxed_in": "r²SCAN+rVV10", "starting_structure": "a calculated one from the Alexandria database"}, "values": {"conductivity_W_per_m_K": 6.1, "conductivity_by_axis_W_per_m_K": null, "isotopically_pure_conductivity_W_per_m_K": 6.1, "conductivity_in_100_nm_grains_W_per_m_K": 4.6, "frequency_below_which_heat_is_carried_in_100_nm_grains_cm-1": {"50%": 93, "90%": 192}, "percent_of_heat_by_the_lowest_three_branches_in_100_nm_grains": 78, "lattice_thermal_diffusivity_mm2_per_s": 3.0, "isochoric_heat_capacity_MJ_per_m3_K": 2.01, "heat_carriers": {"median_free_path_nm": 26, "median_speed_km_per_s": 4.4, "median_lifetime_ps": 4.3, "percent_of_heat_capacity_that_carries_half_the_heat": 1.4}, "frequency_below_which_heat_is_carried_cm-1": {"50%": 82, "90%": 165}, "percent_of_heat_by_frequency_cm-1": {"0 to 50": 28, "50 to 75": 16, "75 to 100": 21, "100 to 125": 13, "125 to 150": 6, "150 to 175": 7, "175 to 200": 2, "200 to 225": 1, "225 to 250": 2, "over 250": 3}, "percent_of_heat_by_branch": {"1": 19, "2": 26, "3": 39, "4": 4, "5": 2, "6": 2, "7 to 30": 9}, "modes_that_carry_the_most_heat": [{"branch": 3, "at": "q = (1/11, 0, 1/9)", "equivalent_wavevectors": 12, "frequency_cm-1": 49, "speed_km_per_s": 7.9, "lifetime_ps": 15, "percent_of_heat": 5.9}, {"branch": 3, "at": "q = (1/11, 0, 0)", "equivalent_wavevectors": 6, "frequency_cm-1": 48, "speed_km_per_s": 8.0, "lifetime_ps": 15, "percent_of_heat": 3.6}, {"branch": 3, "at": "q = (1/11, 0, 2/9)", "equivalent_wavevectors": 12, "frequency_cm-1": 51, "speed_km_per_s": 7.4, "lifetime_ps": 12, "percent_of_heat": 3.5}, {"branch": 2, "at": "q = (1/11, 0, 1/9)", "equivalent_wavevectors": 12, "frequency_cm-1": 30, "speed_km_per_s": 4.8, "lifetime_ps": 18, "percent_of_heat": 2.8}, {"branch": 2, "at": "q = (1/11, 0, 4/9)", "equivalent_wavevectors": 12, "frequency_cm-1": 52, "speed_km_per_s": 7.2, "lifetime_ps": 8.2, "percent_of_heat": 2.2}, {"branch": 1, "at": "q = (1/11, 0, 2/9)", "equivalent_wavevectors": 12, "frequency_cm-1": 33, "speed_km_per_s": 4.5, "lifetime_ps": 16, "percent_of_heat": 1.8}, {"branch": 2, "at": "q = (1/11, 0, 0)", "equivalent_wavevectors": 6, "frequency_cm-1": 29, "speed_km_per_s": 5.0, "lifetime_ps": 18, "percent_of_heat": 1.6}, {"branch": 2, "at": "q = (1/11, 0, 1/3)", "equivalent_wavevectors": 12, "frequency_cm-1": 50, "speed_km_per_s": 4.3, "lifetime_ps": 13, "percent_of_heat": 1.3}], "heat_capacity_weighted_anharmonic_linewidth_percent_of_frequency": 2.8, "cubic_forces_at_classical_thermal_displacements_percent_of_harmonic": 20, "four_phonon_percent_of_heat_carrying_phonons_scattering": 8, "tunnelling_percent_of_conductivity": 7}, "ground_state": {"method": "r²SCAN+rVV10", "program": "dft", "energy_above_hull_meV_per_atom": 47, "magnetic_order": "none"}, "notes_on_the_results": {"notes": ["The values by direction aren't settled, since the mesh of phonons is too coarse for them.", "The conductivity would be 10% higher without four-phonon scattering, and 4% lower in the relaxation-time approximation.", "Our own correction for the longest sound waves, which phono3py's mesh samples poorly, gives 7% of the conductivity.", "The grains' walls are taken to scatter every phonon. The conductivity in grains includes 0.41 W/(m K) of tunnelling, which was calculated again with the walls' scattering added to the modes' widths.", "Tunnelling isn't calculated again for the mean values without four-phonon scattering and with one isotope of each element, but is held at 0.41 W/(m K).", "By the fitted force constants, the lowest optical mode at Γ is 151 cm⁻¹, moving the atoms mostly perpendicular to c, with 80% of its kinetic energy on S and 16% on Si; and the lowest mode of the waves that double the cell, at A, is 22 cm⁻¹, moving the atoms mostly perpendicular to c, with 63% of its kinetic energy on S, 19% on Si and 18% on Al. Under 40 cm⁻¹ the fit can be off by tens of cm⁻¹, and can hide a weak instability. A mode can be low because its atoms are heavy, so these shares needn't show which atom is held most loosely.", "A separate calculation of its harmonic spectrum, by frozen waves, found no imaginary mode at its own wavevectors.", "The remaining notes are on the crystal's structure and ground state.", "An estimate puts this formula's other structure higher. It rests on a stored DFT result in the DFT code's r²SCAN, shifted by a fit to the scale of the DFT code's r²SCAN+rVV10. Only the shift depends on a structure that a learned potential relaxed."]}, "run_times": {"this_property": ["Drawing of randomly displaced supercells: 1 s on 4 vCPUs (AMD EPYC).", "r²SCAN+rVV10 single point, 92 runs: from 4 s (40 atoms, 9 k-points) to 17 s (50 atoms, 6 k-points) on 16 vCPUs, summing to 12 min.", "r²SCAN+rVV10 single point, 8 runs (30 atoms): from 12 s (2×2×2 k-mesh) to 15 s (9 k-points) on 4 vCPUs (Intel Xeon), summing to 1.8 min.", "r²SCAN DFPT permittivity and Born charges with their ground state (10 atoms, 81 k-points, further k-points of its own for the field's response): 13 s on 16 vCPUs (AMD EPYC).", "phono3py and FourPhonon, phonon Boltzmann transport with three-phonon scattering and randomly sampled four-phonon processes, after a fit of force constants to given forces (10 atoms, 1,089 three-phonon q-points): 5.8 min on 16 vCPUs (AMD EPYC).", "Together these used 4.8 vCPU-hours."]}}